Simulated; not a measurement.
{"formula": "C12H6N4O2S2", "space_group": "P2_1/c", "property": "band gap", "method": {"name": "HSE06, without phonons or spin–orbit coupling, but for the values that name the coupling", "program": "dft", "known_error": ""}, "notes": ["HSE06's band edges were sought on its k-mesh, at points where the ground state's bands lie at or near their edges, and where its own levels pointed to a narrower gap. So a place that symmetry doesn't fix is usually taken from those bands, and is only rough.", "Coordinates of k are in the reciprocal axes of the conventional cell."], "values": {"band_gap_eV": 2.76, "gap_type": "direct", "valence_top_at": "near k = (0, 0.47, 0)", "conduction_bottom_at": "near k = (0, 0.47, 0)", "least_direct_gap_eV": 2.76, "band_gap_with_spin_orbit_eV": 2.76}, "structure": {"cell": {"a": 3.764, "b": 15.518, "c": 9.959, "beta": 96.91}, "sites": [["C", "4e", 0.0894, 0.0351, 0.036], ["C", "4e", 0.0932, 0.1967, 0.4562], ["C", "4e", 0.1505, 0.1079, 0.4757], ["C", "4e", 0.2406, 0.1643, 0.0805], ["C", "4e", 0.245, 0.2447, 0.5651], ["C", "4e", 0.3417, 0.0892, 0.5984], ["H", "4e", 0.0523, 0.7248, 0.1333], ["H", "4e", 0.057, 0.0598, 0.4014], ["H", "4e", 0.4264, 0.0277, 0.6414], ["O", "4e", 0.0298, 0.1161, 0.9879], ["N", "4e", 0.3143, 0.0324, 0.1456], ["N", "4e", 0.4155, 0.1164, 0.1745], ["S", "4e", 0.453, 0.1795, 0.6913]], "relaxed_in": "r²SCAN+rVV10", "starting_structure": "a measured one from the Crystallography Open Database"}, "ground_state": {"method": "r²SCAN+rVV10", "program": "dft", "energy_above_hull_meV_per_atom": 347, "band_gap_eV": 2.12, "magnetic_order": "none"}, "notes_on_the_results": {"notes": ["The conduction bands are as low at the zone-boundary point k = (0, 0.5, 0.5), to within 0.01 eV.", "Spin–orbit coupling doesn't change the gap in r²SCAN on this structure, and so is taken not to change HSE06's."]}, "run_times": {"this_property": ["HSE06 single point with band energies (52 atoms, 20 k-points, bands at 7 k-points): 32 s on 32 vCPUs (AMD EPYC).", "r²SCAN single point, 2 runs (52 atoms): 9 s (20 k-points) and 14 s (72 k-points) on 16 vCPUs (AMD EPYC).", "r²SCAN single point with band energies, 3 runs (52 atoms, 20 k-points): from 10 s (bands at 11 k-points) to 14 s (bands at 9 k-points) on 16 vCPUs (AMD EPYC), summing to 37 s.", "r²SCAN+SOC single point with band energies (52 atoms, 20 k-points, with a search for the band edges over many further k-points): 26 s on 16 vCPUs (AMD EPYC).", "Together these used 40 vCPU-minutes.", "Of these, the runs added for a study of the band edges with spin–orbit coupling (methods run: r²SCAN, r²SCAN+SOC) used 23 vCPU-minutes.", "A calculation may also rest on runs that weren't added for it."]}}